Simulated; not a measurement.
{"formula": "HoVO4", "space_group": "I4_1/amd", "property": "relaxed structure and ground state", "method": {"name": "r²SCAN+D3", "program": "our DFT code", "in_general": "The crystal is relaxed with density functional theory in our DFT code, a plane-wave PAW code, using r²SCAN+D3, with spin. That is r²SCAN, a meta-GGA functional, with the D3(BJ) correction for dispersion forces. DFT starts from a learned potential's guess (PET-MAD or PET-OMat) where that lies near the starting structure, and from the starting structure too where the guess goes far. A few collinear magnetic orders are tried wherever a moment survives, and the relaxation keeps the starting symmetry unless such an order lowers it. All this is at 0 K, for perfectly ordered crystals, without zero-point energy, spin–orbit coupling or a Hubbard U. D3 adds an attraction between pairs of atoms, whose strength goes by their elements and their numbers of neighbours. It is used with Becke–Johnson damping and without its three-body term. D4 has one, but its pair terms differ too, since they depend on charges and have other fitted numbers. In the binding between layers, chains or molecules, that difference outweighed the triples in about half of 38 crystals that we compared. For some elements the pairs' strength can change abruptly with the number of neighbours, which put steps of up to 75 meV per atom in the energies of their measured crystals as we scaled the cells. Such steps turned up with Cr, Mn, Fe, Co, Ni, Ge, Mo, Tc, Ru, Pd, In, Sn, W, Re, Tl and Pb, though seldom with some of them.", "caveats": ["Holding 4f in the core leaves false steps in formation energy. Beyond La's own error against measurement, our sesquioxides in plain r²SCAN are bound too weakly by 0.4 eV for each Pr, 0.25 for Nd and 0.1 for Sm, and too strongly by up to 0.1 for Tb to Er and 0.2 for Tm.", "The steps are smaller in alloys. The energy above competing phases mostly cancels these steps. A frozen 4f shell overstates the lanthanides' contraction. In our r²SCAN tests against measured cells, insulators' volumes were typically 2% too large with Pr or Nd and 1 to 2% too small with Dy to Tm, against 0.5% too large with Y, La or Lu.", "Our PAW files hold the 4f electrons of Ho in the core, as those of a trivalent ion, so its 4f moments and levels are left out unless a method treats that shell by name."]}, "notes": ["Ho is calculated as trivalent, with its 4f electrons held in the core, so their moment and levels are left out. Its PAW file is pslibrary's, regenerated by Quantum ESPRESSO 7.5's atomic code with an added f projector that was set by agreement with VASP.", "Holding 4f in the core leaves false steps in formation energy. Beyond La's own error against measurement, our sesquioxides in plain r²SCAN are bound too weakly by 0.4 eV for each Pr, 0.25 for Nd and 0.1 for Sm, and too strongly by up to 0.1 for Tb to Er and 0.2 for Tm. Gd's and Lu's, with 4f in the valence, are 0.15 and 0.2 too weak on that scale. The steps are smaller in alloys. The energy above competing phases mostly cancels these steps. A frozen 4f shell overstates the lanthanides' contraction. In our r²SCAN tests against measured cells, insulators' volumes were typically 2% too large with Pr or Nd and 1 to 2% too small with Dy to Tm, against 0.5% too large with Y, La or Lu."], "structure": {"origin_choice": 2, "cell": {"a": 7.069, "c": 6.239}, "sites": [["Ho", "4a", 0, 0.75, 0.125], ["V", "4b", 0, 0.25, 0.375], ["O", "16h", 0, 0.065, 0.2]], "relaxed_in": "r²SCAN+D3", "starting_structure": "a measured one from the Crystallography Open Database", "before_relaxation": {"space_group": "I4_1/amd", "origin_choice": 2, "cell": {"a": 7.121, "c": 6.293}, "sites": [["Ho", "4a", 0, 0.75, 0.125], ["V", "4b", 0, 0.25, 0.375], ["O", "16h", 0, 0.064, 0.203]]}}, "values": {"volume_Å3_per_atom": 12.99, "density_g_per_cm3": 5.96, "formation_energy_eV_per_atom": -3.327, "band_gap_eV": 3.34, "least_direct_gap_eV": 3.34, "magnetic_order_without_4f_moments": "none"}, "measured": ["Measured at an unlisted temperature: a = 7.121 Å and c = 6.293 Å (Fuess and Kallel, Journal of Solid State Chemistry 5, 11, 1972; COD 1526061). The relaxed volume is 2.3% smaller. In the measured cell, the relaxed fractional coordinates put every atom within 0.02 Å of its measured place."], "notes_on_the_results": {"notes": ["Relaxed HoVO₄: space group I4_1/amd, 12 atoms in the primitive cell, 12.99 Å³ per atom, 5.96 g/cm³", "Neighbours: Ho has 8 O (4 at 2.28 and 4 at 2.41 Å) [distorted HoO₈ triangular dodecahedron]. V has 4 O at 1.70 Å [VO₄ tetrahedron, angles 100 to 114°]. O has 1 V at 1.70 Å and 2 Ho at 2.28 and 2.41 Å. The shortest Ho–V distance is 3.12 Å, Ho–Ho 3.86 Å and V–V 3.86 Å.", "Formation energy: −3.327 eV per atom, from hcp Ho (space group P6_3/mmc, with weak ferromagnetic 5d moments in r²SCAN+D3), bcc V (space group Im-3m) and O₂ molecules.", "Magnetism: no moments survive from a start with parallel spins. Ho's 4f moment is left out, since its 4f electrons are held in the core.", "Band gap (r²SCAN+D3): 3.34 eV, direct, at Γ."]}, "run_times": {"this_calculation": ["Our DFT code, r²SCAN+D3 single point, 2 runs (12 atoms): 7 s (4×4×4 k-mesh, spin-polarised) and 7 s (256 k-points) on 4 vCPUs (AMD EPYC).", "Our DFT code, r²SCAN+D3 relaxation (12 atoms, 4×4×4 k-mesh, 6 steps): 9 s on 4 vCPUs (AMD EPYC).", "Our DFT code, r²SCAN+D3 single point with band energies, 3 runs (12 atoms, 4×4×4 k-mesh): from 6 s (bands at 9 k-points) to 7 s (bands at 10 k-points) on 4 vCPUs, summing to 20 s.", "s-dftd3, D3 dispersion energies at several volumes (12 atoms): 1 s on 4 vCPUs (AMD EPYC).", "Together these used 2.9 vCPU-minutes."]}}